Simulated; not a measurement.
{"formula": "Sc8InGa2", "space_group": "Immm", "property": "altermagnetism and spin splitting", "method": {"name": "r²SCAN", "program": "dft", "known_error": "Its classing of a given order agreed with a second analysis for all 137 antiferromagnets in our tests, so it is as sure as the calculated order and structure."}, "notes": ["The remaining notes are on the crystal's structure and ground state.", "r²SCAN can give a metal moments that are too large, or that the real one lacks, and can choose the wrong order."], "values": {"is_altermagnet": false, "largest_spin_moment_within_a_sphere_μB": 0.56}, "structure": {"cell": {"a": 4.603, "b": 7.57, "c": 13.991}, "sites": [["Sc", "4g", 0, 0.3012, 0], ["Sc", "4i", 0, 0, 0.1506], ["Sc", "8l", 0, 0.2141, 0.342], ["In", "2b", 0, 0.5, 0.5], ["Ga", "4j", 0.5, 0, 0.3062]], "relaxed_in": "r²SCAN", "starting_structure": "a calculated one from the Alexandria database"}, "ground_state": {"method": "r²SCAN", "program": "dft", "energy_above_hull_meV_per_atom": 82, "magnetic_order": "antiferromagnetic"}, "notes_on_the_results": {"notes": ["In the calculated order, spins are parallel out to 4.60 Å, and opposed in all of the Sc2–Sc2 pairs at 5.23 Å and in none of the Sc1–Sc1 pairs at 5.50 Å. That leaves out the Sc atoms with smaller moments. An element's sites are numbered as they come in the structure. The real crystal's pattern can be another.", "It isn't an altermagnet, since a translation takes one spin's atoms to the other's, which makes the two spins' bands the same at every k-point. None of the orders that were searched is one."]}}